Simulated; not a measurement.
{"formula": "BaPd2BiAs", "space_group": "P2_1/m", "property": "optical response and colour of a metal", "method": {"name": "r²SCAN", "program": "dft", "known_error": "In our tests on 21 metals, its reflectance near 633 nm missed the measured one by 4 percentage points in the median, but by 19 to 28 in copper, TiN and AuAl₂, and in an earlier test by 38 in VN."}, "notes": ["The spectrum is that of independent particles, without local fields or spin–orbit coupling. The free electrons' damping isn't calculated, but taken as 0.1 eV. The transitions between bands are smeared by 0.1 eV, and their lifetimes, which would smooth peaks and dips, are left out.", "A reflectance is a flat surface's at normal incidence, and the colour is that of its mirror reflection in daylight. They and ε are means over polarisations. The film is free-standing and has that mean ε, and the sunlight is AM1.5G. The sphere is far smaller than the wavelength, and a value for a range is a mean over photon energy. The dip is the lowest clear local minimum from 390 to 750 nm, and its place is only rough.", "The lowest plasmon is taken as the first energy at which ε₁ rises through zero with an ε₂ under 2, or under 5 if that zero is sharp. The strongest peak of energy loss can lie far higher. Over 8 eV ε₁ often grazes zero, so the plasmon can be many eV wide, and another zero could have counted. Its energy hasn't been tested against measurement."], "structure": {"cell": {"a": 4.813, "b": 4.734, "c": 10.513, "beta": 91.63}, "sites": [["Ba", "2e", 0.2397, 0.25, 0.2667], ["Pd", "2e", 0.2522, 0.25, 0.593], ["Pd", "2e", 0.7994, 0.25, 0.0004], ["Bi", "2e", 0.2836, 0.25, 0.8696], ["As", "2e", 0.7483, 0.25, 0.5019]], "relaxed_in": "r²SCAN", "starting_structure": "a calculated one, made by putting other elements into a structure from the Materials Project or the Crystallography Open Database and relaxing it with the learned potential PET-OMat"}, "values": {"unscreened_plasma_energy_of_free_electrons_eV": 4.0, "least_unscreened_plasma_energy_over_polarisations_eV": 1.59, "polarisation_of_plasmon_and_onset": "in the direction in which the crystal conducts best", "lowest_plasmon_eV": 10.88, "interband_onset_eV": null, "reflectance_percent": {"450 nm": 28, "550 nm": 43, "633 nm": 54, "650 nm": 56}, "permittivity_at_633_nm": {"ε1": -4.7, "ε2": 9.0}, "dip_in_reflectance": {"wavelength_nm": 460, "reflectance_percent": 28}, "interband_ε2": {"0.5 eV": 49, "0.75 eV": 34, "1 eV": 30, "1.25 eV": 26, "1.5 eV": 15, "2 eV": 8.4, "3 eV": 7.6, "5 eV": 7.4}, "plasmonic_quality_−ε1/ε2_at_633_nm": 0.52, "colour_CIELAB": {"L*": 72, "a*": 7, "b*": 18, "C*": 19}, "sunlight_absorbed_by_an_opaque_piece_percent": 43, "daylight_through_a_10_nm_film_percent": 50, "width_of_hyperbolic_range_eV": 0.0, "absorption_of_a_small_sphere_in_water_um2_per_um3": {"400 to 700 nm": 27, "700 to 1350 nm": 6.8}, "mean_interband_ε2_from_800_to_2500_nm": 30}, "ground_state": {"method": "r²SCAN", "program": "dft", "energy_above_hull_meV_per_atom": 8, "magnetic_order": "none"}, "notes_on_the_results": {"notes": ["The free electrons' plasma energy is 4.00 eV (4.8 along a, 4.7 along b and 1.6 along c). The plasmon is given for light polarised in the direction in which the crystal conducts best. That polarisation's ε₁ first rises through zero at 2.46 eV, but with an ε₂ of 6.4 that is too damped to count as a plasmon. The lowest zero that is sharp, or has little loss, is the plasmon at 10.88 eV.", "Up to 8 eV, the mean ε₂ of the transitions between bands has local peaks of 8.4 at 3.4 eV and 6.2 at 6.8 eV. For light polarised in the direction in which the crystal conducts best, the ε₂ of the transitions between bands is already over 1 at 0.3 eV, the lowest energy that is looked at, so no onset is given. A clear window, in which it stays under 1 just above the plasmon, is looked for only where the plasmon lies under 5 eV.", "At 633 nm, depending on the polarisation, the reflectance runs from 52 to 56%, a contrast of 4 points.", "Between 0.5 and 5 eV, a small sphere of it in water absorbs with its most prominent peak at 2.32 eV, where its cross-section for each volume is 35 μm² per μm³ and ε is −0.92 + 5.6i for the polarisation that absorbs most. By 5 eV that cross-section has risen further, to 58. The sphere's plasmon needs ε₁ near −3.5 and a small ε₂.", "From 4.80 eV to 6.23 eV, ε₁ is negative for one polarisation and positive for another, and that is the widest of several such stretches. But to count as hyperbolic it has to be larger in size than ε₂ in both, and no such range is 0.05 eV wide. Within that stretch it comes nearest at 5.06 eV, where ε is −1.3 + 6.9i at 7° from a and 1.4 + 7.3i nearly perpendicular to the ab plane."]}, "run_times": {"this_property": ["r²SCAN single point with independent-particle optics (10 atoms, 252 k-points, 126-point k-mesh for the optics, 175 bands, k·p interpolation between the k-points): 46 s on 16 vCPUs (AMD EPYC)."]}}